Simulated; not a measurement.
{"material": "amorphous Si₆₄Al₂₁B₁₅ oxynitride with 47% N", "family": "silicate glasses and oxynitrides", "design": {"base": "Si", "second": "B", "second_percent": 15, "third": "Al", "third_percent": 21, "fourth": null, "fourth_percent": 0, "nitrogen": 47}, "nominal_atomic_percent": {"Al": 8.49, "B": 6.06, "N": 28.0, "O": 31.57, "Si": 25.87}, "method": "One cell of this glass, which learned potentials quenched from the melt and DFT then relaxed. One cell's values scatter about the glass's. Springs kept the hot anions from pairing. So fast a quench leaves more disorder than a real glass has, and the composition may really crystallise or unmix. VASP then calculated the cells in r²SCAN+rVV10 at one k-point, without spin. A cell counts as relaxed if no force is over 0.15 eV/Å. A learned potential proposes how the ions follow a strain or a field, and directions in which it slides are pinned. That can leave one cell's modulus a fifth too high. The moduli are Voigt's averages, an upper bound. Neighbours are counted within 1.32 times the cation's usual distance to its three nearest anions, and their means are over the cations. The mean bond length averages each kind of bond's median. The formation energy is from the elements' crystals and molecules, whose runs had their own cutoff and k-meshes, with no correction. The electrons' responses are plain r²SCAN's. The spectrum is of independent electrons on a finer mesh, with the empty bands raised by HSE06's shift. Tauc's line is fitted where α is 30,000 to 200,000 per cm, and no gap is given where it ends well below the cells' lowest transitions. The index is at 633 nm, from ε∞ in a finite field, with that spectrum's dispersion.", "check_against_measurements": {"summary": "Against measurements on dense films and bulk glasses of oxides and oxynitrides, this method's mean error, and its root-mean-square error in a change, were: density 1% low and 5% (45 cases); Young's modulus 18% low and 21% (29 cases); index 1% high and 3% (34 cases); dielectric constant κ 3% low and 37% (76 cases); Tauc gap 13% low and 23% (31 cases, and 1 with no value). Over amorphous materials of all sorts, they were 1% high and 2% for 50 bond lengths, and 1% high and 13% for 53 coordination numbers. No formation energy or thermal conductivity was compared.", "properties": {"density": {"bar": "met", "least_change_taken_as_resolved": "12%"}, "Young's modulus": {"bar": "missed, with an error in a change of 21% (23% among films), against a bar of 11% and 64% for predicting no change", "least_change_taken_as_resolved": "26%"}, "refractive index": {"bar": "missed, with an error in a change of 4.1% among films, against a bar of 3.5% and 19% for predicting no change", "least_change_taken_as_resolved": "7%"}, "dielectric constant κ": {"bar": "missed, with an error in a change of 37% (45% among films), against a bar of 15% and 90% for predicting no change", "least_change_taken_as_resolved": "57%"}, "Tauc gap": {"bar": "missed, with an error in a change of 23%, against a bar of 9% and 39% for predicting no change", "least_change_taken_as_resolved": "26%"}, "mean bond length": {"bar": "missed, with an error in a change of 2.7% among films, against a bar of 2% and 22% for predicting no change", "least_change_taken_as_resolved": "4%"}, "mean coordination number": {"bar": "missed, with an error in a change of 13% (15% among films), against a bar of 10% and 69% for predicting no change", "least_change_taken_as_resolved": "17%"}}}, "caution": "Some of these results are doubtful; see the notes after them.", "atoms_in_the_cell": {"Al": 8, "B": 6, "N": 28, "O": 31, "Si": 26}, "density_g_per_cm3": 2.754, "youngs_modulus_gpa": 150.506, "mean_coordination": 3.95, "mean_bond_length_angstrom": 1.702, "formation_energy_ev_per_atom": -1.954, "bulk_modulus_gpa": 86.725, "shear_modulus_gpa": 62.153, "failures": [], "structure_from_the_learned_potential": {"cubic_cell_side_angstrom": 10.464, "positions_angstrom": {"Al": [[0.317, 7.727, 1.516], [4.431, 2.222, 5.658], [5.066, 2.023, 0.198], [9.327, 0.642, 5.767], [7.265, 10.011, 10.218], [8.414, 3.246, 3.194], [1.859, 4.368, 10.267], [8.185, 6.592, 2.623]], "B": [[7.635, 8.646, 8.293], [1.893, 10.353, 2.264], [9.041, 2.329, 7.764], [2.75, 2.186, 1.788], [8.015, 7.253, 0.325], [0.896, 6.81, 9.677]], "N": [[7.514, 1.071, 5.872], [4.27, 7.339, 1.467], [2.956, 9.597, 1.598], [3.264, 8.424, 9.458], [0.5, 9.659, 2.454], [4.923, 0.793, 4.571], [9.698, 3.616, 7.382], [9.019, 9.378, 4.993], [7.267, 1.747, 3.141], [3.94, 8.31, 4.11], [7.701, 2.353, 8.35], [7.653, 4.927, 3.21], [8.073, 5.254, 5.952], [7.778, 7.722, 7.181], [4.192, 7.303, 6.947], [2.718, 5.989, 5.018], [8.331, 10.169, 1.347], [2.855, 3.237, 5.909], [7.243, 10.029, 8.381], [0.516, 5.269, 5.74], [10.348, 4.007, 10.121], [9.121, 6.353, 0.79], [5.169, 1.419, 7.347], [5.956, 9.574, 2.704], [2.053, 1.228, 2.705], [7.09, 7.365, 1.37], [1.886, 3.062, 1.026], [2.122, 6.116, 10.205]], "O": [[9.671, 3.74, 1.873], [4.059, 0.582, 9.789], [9.936, 1.613, 2.832], [0.523, 7.968, 10.251], [1.769, 7.255, 2.396], [4.816, 6.313, 9.513], [0.876, 8.057, 4.832], [7.742, 3.82, 0.331], [7.576, 7.192, 4.358], [1.344, 3.452, 3.852], [5.428, 5.951, 4.801], [0.086, 6.157, 8.714], [0.487, 0.974, 5.053], [9.645, 1.182, 7.425], [10.362, 1.239, 0.451], [7.896, 8.157, 9.673], [1.669, 7.638, 7.158], [7.866, 5.143, 8.783], [9.641, 7.61, 2.929], [3.841, 4.591, 7.959], [4.068, 2.184, 1.569], [5.843, 3.115, 5.083], [9.32, 3.206, 4.727], [6.413, 0.998, 0.622], [6.165, 9.011, 5.424], [6.027, 5.511, 7.316], [5.51, 9.184, 0.185], [5.563, 3.333, 9.66], [3.172, 9.949, 7.397], [1.605, 4.082, 8.455], [2.785, 1.998, 8.273]], "Si": [[9.812, 0.347, 1.737], [0.85, 1.877, 3.798], [2.817, 3.44, 7.556], [9.062, 4.705, 0.609], [0.018, 4.537, 8.495], [6.973, 0.446, 2.138], [7.555, 5.984, 7.382], [1.35, 6.808, 5.743], [3.587, 6.957, 10.36], [5.157, 9.627, 4.255], [5.744, 8.27, 1.575], [9.5, 4.343, 5.846], [6.861, 1.03, 7.448], [1.944, 4.419, 5.044], [10.21, 8.775, 3.948], [4.163, 6.9, 5.185], [3.139, 8.061, 2.542], [3.84, 9.584, 0.093], [6.48, 1.658, 4.649], [4.66, 5.967, 7.932], [7.11, 3.658, 9.284], [3.85, 0.79, 8.093], [3.046, 8.354, 7.723], [7.672, 8.413, 5.49], [7.011, 5.554, 4.617], [0.222, 2.775, 0.863]]}}, "structure_relaxed_by_dft": {"cubic_cell_side_angstrom": 10.461, "positions_angstrom": {"Al": [[0.338, 7.744, 1.532], [4.433, 2.223, 5.66], [5.057, 2.028, 0.202], [9.338, 0.625, 5.784], [7.258, 9.997, 10.206], [8.436, 3.224, 3.187], [1.892, 4.372, 10.239], [8.194, 6.576, 2.616]], "B": [[7.626, 8.644, 8.283], [1.892, 10.358, 2.268], [9.031, 2.327, 7.766], [2.751, 2.19, 1.791], [8.012, 7.243, 0.327], [0.896, 6.818, 9.678]], "N": [[7.524, 1.088, 5.866], [4.275, 7.343, 1.469], [2.949, 9.595, 1.603], [3.274, 8.427, 9.458], [0.494, 9.653, 2.462], [4.927, 0.8, 4.579], [9.689, 3.614, 7.379], [9.009, 9.371, 4.995], [7.249, 1.761, 3.127], [3.944, 8.313, 4.113], [7.691, 2.354, 8.35], [7.666, 4.909, 3.208], [8.068, 5.245, 5.951], [7.764, 7.71, 7.176], [4.204, 7.309, 6.948], [2.725, 5.99, 5.02], [8.32, 10.171, 1.344], [2.86, 3.234, 5.9], [7.226, 10.024, 8.366], [0.522, 5.265, 5.736], [10.342, 4.005, 10.106], [9.118, 6.341, 0.794], [5.161, 1.425, 7.345], [5.952, 9.58, 2.702], [2.023, 1.24, 2.694], [7.09, 7.357, 1.373], [1.904, 3.064, 1.004], [2.129, 6.126, 10.19]], "O": [[9.677, 3.716, 1.864], [4.056, 0.591, 9.789], [9.889, 1.594, 2.868], [0.524, 7.977, 10.266], [1.778, 7.238, 2.404], [4.828, 6.315, 9.513], [0.875, 8.053, 4.836], [7.737, 3.806, 0.333], [7.574, 7.178, 4.347], [1.355, 3.458, 3.843], [5.429, 5.953, 4.793], [0.081, 6.163, 8.712], [0.497, 0.967, 5.061], [9.641, 1.177, 7.435], [10.368, 1.235, 0.47], [7.891, 8.169, 9.677], [1.681, 7.636, 7.159], [7.848, 5.142, 8.788], [9.638, 7.602, 2.923], [3.832, 4.594, 7.969], [4.074, 2.172, 1.588], [5.844, 3.123, 5.082], [9.341, 3.208, 4.718], [6.407, 1.001, 0.605], [6.167, 9.008, 5.413], [6.018, 5.489, 7.304], [5.515, 9.186, 0.186], [5.545, 3.341, 9.658], [3.164, 9.955, 7.4], [1.596, 4.089, 8.435], [2.776, 2.005, 8.274]], "Si": [[9.799, 0.344, 1.75], [0.828, 1.885, 3.803], [2.812, 3.444, 7.546], [9.059, 4.695, 0.611], [0.008, 4.546, 8.485], [6.962, 0.459, 2.127], [7.544, 5.974, 7.378], [1.353, 6.806, 5.746], [3.595, 6.959, 10.359], [5.156, 9.631, 4.251], [5.748, 8.267, 1.581], [9.499, 4.343, 5.844], [6.855, 1.036, 7.441], [1.953, 4.424, 5.038], [10.201, 8.769, 3.953], [4.169, 6.906, 5.187], [3.143, 8.055, 2.548], [3.841, 9.586, 0.101], [6.485, 1.663, 4.643], [4.661, 5.966, 7.931], [7.095, 3.654, 9.285], [3.842, 0.796, 8.098], [3.055, 8.359, 7.728], [7.67, 8.398, 5.485], [7.008, 5.537, 4.61], [0.242, 2.779, 0.834]]}}, "notes_on_the_results": {"known_limit": "Over the 6 cells of amorphous Si₆₄Al₂₁B₁₅ oxynitride with 47% N, 6 of the 37 B atoms have only two neighbours. The learned potential's fast quench often leaves such atoms, so boron's coordination here, and the properties that depend on it, needn't be a real glass's."}, "run_times": ["melt and quench on the learned potential PET-MAD-S 1.6 (with VASP's single points, to correct its pressure), 6 runs (99 to 104 atoms): 2,758 to 9,172 s each on 4 vCPUs (AMD EPYC, Intel Xeon).", "r²SCAN+rVV10 relaxation in VASP, 6 runs (99 to 104 atoms): 303 to 426 s each on 16 vCPUs (AMD EPYC).", "r²SCAN response to a field in VASP, 4 runs (99 to 104 atoms): 554 to 1,189 s each on 16 vCPUs (AMD EPYC, Intel Xeon).", "r²SCAN+rVV10 force constants in VASP, 4 runs (99 to 104 atoms): 430 to 981 s each on 16 vCPUs (AMD EPYC, Intel Xeon).", "r²SCAN+rVV10 elastic constants in VASP, 6 runs (99 to 104 atoms): 610 to 1,594 s each on 16 vCPUs (AMD EPYC, Intel Xeon).", "HSE06 levels in VASP, 4 runs (99 to 104 atoms): 75 to 137 s each on 16 vCPUs (AMD EPYC, Intel Xeon).", "r²SCAN optical spectrum in VASP, 4 runs (99 to 104 atoms): 445 to 657 s each on 16 vCPUs (AMD EPYC).", "r²SCAN response to a field in VASP (again, by damped steps, as the Born charges had missed their sum rule) (104 atoms): 1,500 s on 16 vCPUs (AMD EPYC)."]}